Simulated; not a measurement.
{"formula": "C12H19O4P", "space_group": "P2_1", "property": "orbital make-up of the electronic states", "method": {"name": "r²SCAN+rVV10, with Löwdin's projections of the states", "program": "our DFT code", "known_error": "In our tests on 61 crystals, our DFT code and VASP agreed within 0.05 eV on a centre and 1 point on a share nine times in ten, but another choice of orbitals often changes a share by 10 to 60% of itself, and typically moves a centre by 0.1 eV, or by 0.3 for an early metal's d and 0.7 for a metal's p."}, "notes": ["Our DFT code projects the states on free atoms' orbitals, made orthogonal by Löwdin's method, and our own script averages over energy, so counts and shares are approximate.", "A shell's centre is the mean energy of the middle 80% of its filled states, over all its element's atoms, and its marks are the means around their 10% and 90% points. Its count includes its share of the bonds, so a formally empty shell has one too.", "Energies are from the valence-band top, and states are counted down to −12 eV. A shell may have gaps between its marks, so its centre is a mean and needn't be a level. Weight in a distant band can pull a mark far out, and the centre too.", "The shares of the highest filled and the lowest empty state are means over any states that are degenerate with them. Those within 0.3 eV can differ, since a flatter band nearby can outweigh that state.", "The rest of the states lies in shells that aren't named, such as most elements' outer s, or in no orbital, as between the atoms.", "The remaining notes are on the crystal's structure and ground state.", "In a crystal of molecules, the gap in r²SCAN+rVV10 was typically 35 to 45% narrower than by G₀W₀ in our tests."], "caution": "Some of these results are doubtful; see the notes after them.", "values": {"filled_shells": {"C 2p": {"electrons_per_atom": 3.0, "centre_eV": -4.01, "lower_mark_eV": -8.5, "upper_mark_eV": -0.9}, "H 1s": {"electrons_per_atom": 0.7, "centre_eV": -4.98, "lower_mark_eV": -10.8, "upper_mark_eV": -2.0}, "P 3p": {"electrons_per_atom": 1.1, "centre_eV": -7.11, "lower_mark_eV": -9.7, "upper_mark_eV": -3.8}, "O 2p": {"electrons_per_atom": 4.9, "centre_eV": -4.68, "lower_mark_eV": -9.2, "upper_mark_eV": -2.2}}, "shares_within_0.3_eV_of_the_valence_band_top_percent": {"C 2p": 93, "O 2p": 4, "H 1s": 2, "the rest": 2}, "shares_within_0.3_eV_of_the_conduction_band_bottom_percent": {"C 2p": 88, "H 1s": 2, "O 2p": 1, "the rest": 9}, "shares_of_the_highest_filled_state_percent": {"C 2p": 95, "H 1s": 3, "O 2p": 1, "the rest": 1}, "shares_of_the_lowest_empty_state_percent": {"C 2p": 88, "H 1s": 2, "the rest": 10}}, "structure": {"cell": {"a": 9.753, "b": 6.434, "c": 10.409, "beta": 99.71}, "sites": [["C", "2a", 0.0391, 0, 0.1771], ["C", "2a", 0.0166, 0.2782, 0.8399], ["C", "2a", 0.0666, 0.2836, 0.6089], ["C", "2a", 0.1017, 0.2159, 0.7374], ["C", "2a", 0.1026, 0.6235, 0.1589], ["C", "2a", 0.1432, 0.2232, 0.5144], ["C", "2a", 0.2154, 0.0817, 0.7654], ["C", "2a", 0.253, 0.0851, 0.5455], ["C", "2a", 0.2905, 0.0079, 0.6719], ["C", "2a", 0.3444, 0.6362, 0.6407], ["C", "2a", 0.4011, 0.842, 0.7011], ["C", "2a", 0.4635, 0.4023, 0.3446], ["H", "2a", 0.0202, 0.8887, 0.4174], ["H", "2a", 0.1199, 0.0149, 0.263], ["H", "2a", 0.086, 0.0429, 0.0929], ["H", "2a", 0.0839, 0.2708, 0.9346], ["H", "2a", 0.0437, 0.6112, 0.8144], ["H", "2a", 0.0641, 0.4647, 0.1419], ["H", "2a", 0.1159, 0.2834, 0.4161], ["H", "2a", 0.1615, 0.6634, 0.0819], ["H", "2a", 0.1736, 0.6267, 0.2522], ["H", "2a", 0.2517, 0.5882, 0.6787], ["H", "2a", 0.3104, 0.0338, 0.4706], ["H", "2a", 0.3158, 0.6495, 0.5348], ["H", "2a", 0.3872, 0.4446, 0.0429], ["H", "2a", 0.3821, 0.2894, 0.3093], ["H", "2a", 0.4254, 0.8347, 0.1035], ["H", "2a", 0.4277, 0.5556, 0.3083], ["H", "2a", 0.423, 0.8188, 0.8062], ["H", "2a", 0.4222, 0.5133, 0.6622], ["H", "2a", 0.4762, 0.405, 0.4508], ["P", "2a", 0.372, 0.113, 0.9938], ["O", "2a", 0.251, 0.0081, 0.8949], ["O", "2a", 0.3174, 0.3271, 0.0291], ["O", "2a", 0.3823, 0.9735, 0.1164], ["O", "2a", 0.4936, 0.628, 0.0586]], "relaxed_in": "r²SCAN+rVV10", "starting_structure": "a measured one from the Crystallography Open Database"}, "ground_state": {"method": "r²SCAN+rVV10", "program": "our DFT code", "energy_above_hull_meV_per_atom": 85, "magnetic_order": "none"}, "notes_on_the_results": {"notes": ["What a shell has below the lowest energy that is counted, as in the 2s bands of N, O and F, is left out, so its count can be short. That limit may run through a band here, so the marks and centres of H 1s may depend on it.", "The remaining notes are on the crystal's structure and ground state.", "The crystal's relaxation moved far from the starting structure.", "Its volume ends 9% smaller and its cell's c ends 7% shorter than in the measured structure from which it began. The calculation leaves out thermal and zero-point expansion."]}, "run_times": {"this_property": ["Our DFT code, r²SCAN+rVV10 single point with density of states (72 atoms, 36 k-points, 324-point k-mesh for the density of states): 4.5 min on 16 vCPUs (Intel Xeon)."]}}